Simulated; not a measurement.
{"formula": "Mn2CoGe", "space_group": "Imm2", "property": "dilute substitutional solute", "of": {"solute": "Sn"}, "method": {"name": "r²SCAN supercell, relaxed in a fixed cell and corrected for its strain", "program": "dft", "known_error": "In pure non-magnetic metals, plain r²SCAN missed 22 measured heats of solution by 0.13 eV on average and up to 0.5, 32 changes of volume by 0.6 Å³ and up to 3.8, with transition metals' the worst, and 18 bindings with a vacancy by 0.07 eV and up to 0.2, and all three heats at saturation were 0.3 to 0.7 eV too high; no compound was checked; no magnet was checked in this functional."}, "notes": ["One atom of Sn took the place of one of Ge or Mn or Co in an antiferromagnetic supercell of 64 atoms that repeats every 10.4 Å, and the atoms were relaxed in the fixed cell. Each of four unlike sites was calculated.", "An element's sites are numbered in the order in which the structure lists them.", "The remaining notes are on the crystal's structure and ground state.", "r²SCAN puts the magnetic metals Cr, Fe and Co too low in energy beside many of their compounds, so one that has been made can seem unstable, most of all where that element is among its competing phases.", "r²SCAN can give a metal moments that are too large, or that the real one lacks, and can choose the wrong order.", "r²SCAN's large moments on Mn made several metals' volumes over 5% too large in our tests."], "caution": "The crystal's structure or ground state is in some doubt; see the notes after the results.", "structure": {"cell": {"a": 3.331, "b": 3.972, "c": 7.922}, "sites": [["Mn", "2a", 0, 0, 0], ["Mn", "2b", 0, 0.5, 0.2505], ["Co", "2a", 0, 0, 0.5023], ["Ge", "2b", 0, 0.5, 0.7566]], "relaxed_in": "r²SCAN", "starting_structure": "a calculated one from the Materials Project"}, "values": {"replaces": "Ge", "heat_of_solution_from_its_element_eV": 0.39, "chemical_potential_of_the_replaced_atom_for_that_heat_from_its_element_eV": -0.23, "heat_of_solution_at_saturation_eV": 0.39, "change_of_volume_Å3_per_solute_atom": 8.4}, "ground_state": {"method": "r²SCAN", "program": "dft", "energy_above_hull_meV_per_atom": 92, "magnetic_order": "antiferromagnetic"}, "notes_on_the_results": {"notes": ["Its heat of solution on Ge is 0.39 eV, counted from grey Sn (space group Fd-3m). By these energies the host lies above a mixture of other phases, and so can't grow in equilibrium. The conditions that those would set stand in for its growth, with a chemical potential, counted from the element at 0 K, of −0.23 eV for Ge. The heat would be 1.67 eV on Mn1, 1.79 eV on Co and 2.20 eV on Mn2. None of the compounds of Sn that were calculated would form first in that growth, so the heat at saturation is the same. The higher the heat at saturation, the less dissolves. The host lies 92 meV per atom above its competing phases of other formulas, and is taken as level with them for the chemical potentials, which is a convention: setting them by the host and some of those phases could move a heat by many times that much. r²SCAN puts grey tin about 0.1 eV too low beside the metal, which raises a heat that is counted from it.", "With the Sn on Ge, relaxing moves the nearest atoms: 4 Co by 0.03 Å outwards on average; 8 Mn by 0.07 Å outwards on average. The Sn ends 0.03 Å off the site, and as nearest neighbours has 4 Co at 2.65 to 2.81 Å and 8 Mn at 2.68 to 2.81 Å. By the cell's stress and the host's bulk modulus, each atom of Sn would swell the crystal by 8.4 Å³, or 64% of a mean atom's volume. For the fixed cell's strain, 0.02 eV has been taken off its energy there. For a large misfit, larger cells changed the heats by up to 0.2 eV in our three tests, and may change them by more. The Sn has next to no moment.", "On Mn1 the Sn would change the volume by +12.7 Å³, and has 4 Mn at 2.63 to 2.78 Å, 4 Co at 2.66 Å and 4 Ge at 2.83 to 2.98 Å. On Co it would change the volume by +17.6 Å³, and has 8 Mn at 2.65 to 2.78 Å and 4 Ge at 2.79 to 2.92 Å. On Mn2 it would change the volume by +12.9 Å³, and has 4 Co at 2.64 to 2.81 Å, 4 Mn at 2.65 to 2.85 Å and 4 Ge at 2.74 Å.", "No site between the atoms was calculated. Each cell was relaxed again after the Sn had been pushed 0.3 Å off its place, so that no symmetry could hold it. That gained no more than 0.02 eV. A lower form may still have been missed. Zero-point motion and the entropy of vibrations are left out.", "The remaining notes are on the crystal's structure and ground state.", "The crystal's relaxation began in space group F-43m with 4 atoms in the primitive cell, and didn't keep that symmetry.", "Against the structure on which the magnetic orders were first compared, the lowest one's relaxation strains the crystal by up to 28.0%."]}, "run_times": {"this_property": ["Choice of a supercell: 2 s on 16 vCPUs (AMD EPYC).", "r²SCAN single point (8 atoms, 1,536 k-points, spin-polarised): 16 s on 16 vCPUs (AMD EPYC).", "r²SCAN single point, 6 runs (spin-polarised): from 21 s (8 atoms, 1,536 k-points) to 5.3 min (64 atoms, 192 k-points) on 16 vCPUs (AMD EPYC), summing to 21 min.", "r²SCAN relaxation in a fixed cell, 12 runs (64 atoms, 16 k-points, spin-polarised): from 49 s (4 steps) to 2.6 min (5 steps) on 16 vCPUs (AMD EPYC), summing to 19 min.", "Together these used 11 vCPU-hours.", "Its runs, timed or not, include those on the perfect crystal, but not any shared ones behind its elements' energies and its competing phases."]}}